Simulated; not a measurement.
{"formula": "Tl2Sn2S3", "space_group": "C2/c", "property": "surface energy and band edges", "of": {"face": "(1 0 0)", "termination": "S, with TlSn at 1.46 Å beneath it as cut"}, "method": {"name": "r²SCAN+rVV10 on a slab, with HSE06 for the band edges that are marked so", "program": "dft", "known_error": "In our tests on ten faces, ionisation energies were on average 0.4 eV off in HSE06 and 0.8 in r²SCAN, and up to 1.1 and 1.7 too low (MgO), and seven faces' affinities 0.3 and 0.4 eV off on average, and up to 0.9 and 1.2; the surface energy is untested."}, "notes": ["The cut breaks 14.3 Tl–S (2.95 to 2.99 Å) bonds per nm², for the two new faces together.", "The slab is bare and stoichiometric. A learned potential (PET-OMat) chose its cut and starting positions, from which r²SCAN+rVV10 relaxed it, with its middle held. A reconstruction may have been missed.", "The remaining notes are on the crystal's structure and ground state.", "Without spin–orbit coupling, a narrow gap in r²SCAN+rVV10 of a compound of Sb, Te, Hg or Tl can be too wide as well as too narrow."], "caution": "Some of these results are doubtful; see the notes after them.", "values": {"surface_energy_J_per_m2": 0.4, "ionisation_energy_eV": 4.71, "electron_affinity_eV": 3.89, "ionisation_energy_hse06_eV": 4.84, "electron_affinity_hse06_eV": 3.77, "gap_at_face_eV": 0.82, "tensile_surface_stress_averaged_over_directions_N_per_m": 0.2, "outer_atoms_move_out_from_slab_middle_A": {"S": 0.1}}, "structure": {"cell": {"a": 14.218, "b": 7.952, "c": 7.044, "beta": 106.02}, "sites": [["Tl", "8f", 0.1181, 0.1061, 0.015], ["Sn", "8f", 0.1202, 0.369, 0.4569], ["S", "4e", 0, 0.5877, 0.25], ["S", "8f", 0.2262, 0.4186, 0.1874]], "relaxed_in": "r²SCAN+rVV10", "starting_structure": "a calculated one from the Materials Project", "slab": {"atoms": 42, "thickness_A": 20.5, "surface_cell": {"a": 7.04, "b": 7.95, "gamma": 90.0}}}, "ground_state": {"method": "r²SCAN+rVV10", "program": "dft", "energy_above_hull_meV_per_atom": 0, "magnetic_order": "none"}, "notes_on_the_results": {"notes": ["Relaxing moves Tl atoms by up to 1.8 Å, so the values are of a face that has rearranged, and may no longer end as it was cut.", "The values leave out spin–orbit coupling, which takes the crystal's gap from 0.82 to 0.75 eV, and can move both band edges.", "Another cut of this face gives 0.41 J/m²."]}, "run_times": {"this_property": ["The learned potential PET-OMat, first guess at the structure, which DFT may not use (14 atoms): 9 s on 4 vCPUs (AMD EPYC).", "The learned potential PET-OMat, screening and relaxations of candidate slabs, 3 runs (at most 128 atoms): from 75 s (1 face) to 9.9 min (15 faces) on 16 vCPUs (AMD EPYC), summing to 13 min.", "r²SCAN+rVV10 relaxation in a fixed cell, 8 runs (cell with vacuum): from 16 s (28 atoms, 9 k-points, 8 steps) to 88 s (42 atoms, 12 k-points, 7 steps) on 16 vCPUs, summing to 6.8 min.", "r²SCAN+rVV10 single point, 15 runs: from 5 s (14 atoms, 80 k-points) to 49 s (42 atoms, 16 k-points, cell with vacuum) on 16 vCPUs, summing to 4.8 min.", "r²SCAN+rVV10 single point with band energies, 4 runs (42 atoms, cell with vacuum): from 29 s (16 k-points, bands at 16 k-points) to 89 s (16 k-points, bands at 20 k-points) on 16 vCPUs, summing to 3.9 min.", "r²SCAN+rVV10 single point with band energies, 2 runs (14 atoms, bands at 1 k-point): 16 s (48 k-points) and 32 s (50 k-points) on 4 vCPUs (Intel Xeon).", "HSE06 single point with band energies (14 atoms, 48 k-points, bands at 2 k-points): 50 s on 16 vCPUs (Intel Xeon).", "HSE06 single point, 4 runs (28 atoms, cell with vacuum): from 46 s (6 k-points) to 2.2 min (9 k-points) on 16 vCPUs, summing to 6.4 min.", "Together these used 9.5 vCPU-hours.", "These runs were for 4 cuts of its faces together."]}}